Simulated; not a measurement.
{"formula": "Sc2MgGa2", "space_group": "P4/mbm", "property": "surface energy and work function", "of": {"face": "(1 0 0)", "terminations": ["Mg, with Ga at 0.89 Å beneath it as cut", "Ga, with Sc at 0.35 Å beneath it as cut"]}, "method": {"name": "r²SCAN on a slab", "program": "dft", "known_error": "In our r²SCAN tests, work functions were 0.2 eV too low on average and up to 0.7 (37 faces of 16 crystals), and five elements' mean surface energies within 21% of measurement; compounds' are untested."}, "notes": ["The surface stress is rough: in our test on one face of a metal, it went from 0.8 to 1.9 N/m with the mesh and the thickness.", "The slab's two sides differ, so its energy and stress are their means, and any pair of numbers is in the order of the terminations.", "The slab is bare and stoichiometric. A learned potential (PET-OMat) chose its cut and starting positions, from which r²SCAN relaxed it, with its middle held. A reconstruction may have been missed, and no other thickness was tried."], "structure": {"cell": {"a": 7.135, "c": 3.907}, "sites": [["Sc", "4g", 0.1732, 0.6732, 0], ["Mg", "2b", 0, 0, 0.5], ["Ga", "4h", 0.3754, 0.8754, 0.5]], "relaxed_in": "r²SCAN", "starting_structure": "a measured one from the Crystallography Open Database", "slab": {"atoms": 20, "thickness_A": 14.3, "surface_cell": {"a": 3.91, "b": 7.13, "gamma": 90.0}}}, "values": {"mean_surface_energy_J_per_m2": 1.44, "work_function_eV": [3.83, 3.9], "mean_tensile_surface_stress_averaged_over_directions_N_per_m": 1.2, "outer_atoms_move_out_from_slab_middle_A": [{"Mg": -0.06}, {"Ga": -0.07}]}, "ground_state": {"method": "r²SCAN", "program": "dft", "energy_above_hull_meV_per_atom": 0, "magnetic_order": "none"}, "notes_on_the_results": {"notes": ["The cut breaks 14.4 Sc–Ga (2.91 Å), 14.4 Sc–Mg (3.28 Å), 7.2 Mg–Ga (2.82 Å), 3.6 Ga–Ga (2.51 Å) and 3.6 Sc–Sc (3.50 Å) bonds per nm², for the two new faces together.", "Another cut of this face gives 1.44 J/m²."]}, "run_times": {"this_property": ["The learned potential PET-OMat, first guess at the structure, which DFT may not use (10 atoms): 12 s on 4 vCPUs (AMD EPYC).", "The learned potential PET-OMat, screening and relaxations of candidate slabs, 3 runs (at most 112 atoms): from 49 s (1 face) to 4.7 min (11 faces) on 16 vCPUs, summing to 6.3 min.", "r²SCAN relaxation in a fixed cell, 5 runs (cell with vacuum): from 41 s (20 atoms, 60 k-points, 5 steps) to 75 s (50 atoms, 24 k-points, 6 steps) on 16 vCPUs (AMD EPYC), summing to 5.2 min.", "r²SCAN single point, 8 runs: from 21 s (10 atoms, 1,120 k-points) to 1.8 min (50 atoms, 48 k-points, cell with vacuum) on 16 vCPUs, summing to 6.8 min.", "r²SCAN single point (10 atoms, 1,200 k-points): 91 s on 4 vCPUs (AMD EPYC).", "Together these used 5.0 vCPU-hours.", "These runs were for 5 cuts of its faces together."]}}